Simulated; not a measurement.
{"formula": "Ba2MgAg", "space_group": "Amm2", "property": "plasma frequency and Fermi velocity", "method": {"name": "r²SCAN", "program": "The DFT code and BoltzTraP2 26.3.1", "known_error": "In our tests on 28 metals, its plasma frequencies missed the measured ones by 13% in the median and were mostly too high, most of all in the magnets Fe and FeSn, at 1.7 and 2.6 times the measured."}, "notes": ["BoltzTraP2 interpolated the bands from 218 irreducible k-points. The sums over the Fermi surface are at 300 K, without spin–orbit coupling. The plasma frequency is Drude's, unscreened. All electrons are taken to have one mean free path λ, which isn't calculated. Correlations that make electrons heavier are left out.", "These are the figures of the magnetic order that is given, and can change much with that order."], "caution": "The crystal's structure or ground state is in some doubt; see the notes after the results.", "structure": {"cell": {"a": 4.958, "b": 5.061, "c": 13.001}, "sites": [["Ba", "2a", 0, 0, 0], ["Ba", "2b", 0.5, 0, 0.2866], ["Mg", "2a", 0, 0, 0.7004], ["Ag", "2b", 0.5, 0, 0.5876]], "relaxed_in": "r²SCAN", "starting_structure": "a calculated one from the Alexandria database"}, "values": {"plasma_frequency_eV": 2.78, "rms_fermi_velocity_1e5_m_per_s": 3.94, "resistivity_times_mean_free_path_1e-16_ohm_m2": 27.2, "lowest_plasma_frequency_eV": 2.32, "highest_plasma_frequency_eV": 3.02, "resistivity_times_mean_free_path_along_best_axis_1e-16_ohm_m2": 22.6, "resistivity_times_mean_free_path_along_worst_axis_1e-16_ohm_m2": 36.4, "spin_polarisation_of_current_percent": -11}, "ground_state": {"method": "r²SCAN", "program": "dft", "energy_above_hull_meV_per_atom": 47, "magnetic_order": "ferromagnetic", "kind_of_order_is_decided_in_this_method": false}, "notes_on_the_results": {"notes": ["The plasma frequency is 3.02 eV along b, 2.94 along a and 2.32 along c, with a root mean square of 2.78.", "The resistivity times λ is 22.6 × 10⁻¹⁶ Ω m² along b, 25.8 along a and 36.4 along c, with a harmonic mean of 27.2.", "The mean plasma frequency is 1.85 eV for the majority spin and 2.07 eV for the minority spin, which add in squares. In these sums the two spins have 0.39 and 0.39 states per eV and atom, with root-mean-square velocities of 3.71 and 4.16 × 10⁵ m/s. With one relaxation time, the current's spin polarisation is 11%, in favour of the minority spin.", "The remaining notes are on the crystal's structure and ground state.", "The magnetic order is undecided, since a rougher run with opposed spins, which are slight within the atomic spheres, ended near or below parallel spins and wasn't followed up. DFT often gives a metal weak moments that the real one lacks, so this one's may not be real."]}, "run_times": {"this_property": ["r²SCAN single point with band energies, 3 runs (4 atoms, 1,440 k-points, spin-polarised): from 40 s (bands at 92 k-points) to 68 s (bands at 320 k-points) on 16 vCPUs (AMD EPYC), summing to 2.5 min.", "BoltzTraP2, band interpolation and Boltzmann transport, 2 runs (4 atoms, 8 bands): 5 s (92 irreducible k-points) and 5 s (218 irreducible k-points) on 4 vCPUs (AMD EPYC).", "Together these used 41 vCPU-minutes."]}}